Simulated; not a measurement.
{"material": "NbH₂ on AlN(10-10)", "family": "contacts to nitride semiconductors", "design": {"semiconductor": "AlN", "face": "(10-10)", "contact": "NbH2"}, "name": "NbH₂ on AlN(10-10)", "semiconductor": "AlN", "semiconductor_face": "(10-10)", "contact": "NbH2", "contact_structure": "relaxed from COD 9009022", "contact_space_group": "Fm-3m", "spin": "none, so any magnetic order is left out", "terminating_element": null, "segregated_element": null, "method": "Periodic cells of alternating semiconductor and contact, each with two interfaces and its own orientation of the contact, which takes the strain. The learned potential PET-MAD chose each cell's endings and arrangement. Our DFT code then relaxed all but the semiconductor's middle in r²SCAN (PAW, 480 eV). A barrier joins r²SCAN's Fermi level to the bulk's HSE06 band edges through the electrostatic potential in that middle, with spin–orbit coupling in the valence edge. It and the interface energy are means of the cell's two interfaces. The interface energy is against the bulk semiconductor and the strained contact, whose strain energy is the learned potential's, at the chemical potentials given, which are in the middle of any range that is left free, and against the pure element for any added atoms. That with no reservoir has each cell at the potentials that favour it least, of those that the two crystals allow. A relaxation has settled once its forces are under 0.12 eV/Å and the next step promises under 0.03 eV, or once they are under 0.35 eV/Å and two steps have gained under 0.03 eV.", "check_against_measurements": {"summary": "This method failed its comparison with measurements on such contacts. Against published electron barriers of 13 contacts on GaN and AlN, it was 1.16 eV off (root mean square), though studies of n-type and p-type layers differ by more than that among themselves. Within one study, the difference between two contacts was 1.00 eV off, which is worse than the 0.42 eV of predicting none. AlGaN₂, BN, most compounds and interface energies are unchecked. That comparison came before the search was made to favour stoichiometric faces, and a rerun of most of its cases was still worse than predicting none. The calculated gaps of GaN and AlN are 3.15 and 5.61 eV, against a measured 3.43 (Liu et al., MRS Proceedings) and 6.02 (Physical Review B 82, 075208, 2010). So these values are this method's, and aren't known to be a real contact's.", "properties": {}}, "notes": ["every interface is clean and at 0 K; the search lets the outer 3 to 4 Å of each crystal mix, which for a reactive metal can take up most or all of the contact, as that may be only 11 Å thick", "the search is short and can miss the lowest arrangement, and the barriers have no image lowering or band bending", "the k-mesh is shifted to leave out the zone's centre, so states at a band's very edge aren't sampled; a negative barrier means that the Fermi level lies in the band, and its size is rough", "VASP supplied the band edges' small steps from the k-mesh to the true extrema, and the spin–orbit shift", "in choosing the cells, any more or less N than a stoichiometric face has was priced at whichever end of the semiconductor's range of chemical potentials favours it least"], "electron_barrier_eV": 2.45, "hole_barrier_eV": 3.15, "hse06_band_gap_eV": 5.61, "interface_energy_J_per_m2": 2.34, "interface_energy_with_no_reservoir_J_per_m2": 2.56, "values_are": "means over the cells", "cells_without_a_result": 0, "barrier_standard_error_eV": 0.21, "barrier_standard_error_is": "from these cells' scatter", "chemical_potentials_against_the_elements_eV": {"Al": -1.63, "N": -1.63, "Nb": -0.41, "H": -0.2}, "cells": [{"contact_face": "(100)", "contact_strains_percent": [3.1, -3.4], "area_angstrom2": 61.8, "formula": "H75Al72N72Nb30", "electron_barrier_eV": 2.67, "hole_barrier_eV": 2.94, "interface_energy_J_per_m2": 2.25, "k_mesh": [4, 4, 1], "largest_force_eV_per_angstrom": 0.08, "relaxation_settled": true, "thickest_mixed_layer_angstrom": 0.0, "contact_atoms": 105, "contact_atoms_over_3.6_angstrom_from_the_semiconductors": 65, "structure_from_the_learned_potential": {"lattice_angstrom": [[6.212, 0.0, 0.0], [0.0, 9.947, 0.0], [-1.558, 0.843, 37.049]], "species": ["H", "H", "H", "H", "H", "H", "H", "H", "H", "H", "H", "H", "Nb", "Nb", "Nb", "Nb", "Nb", "Nb", "H", "H", "H", "H", "H", "H", "H", "H", "H", "H", "H", "H", "H", "H", "N", "N", "Al", "Al", "Al", "Al", "N", "N", "Al", "Al", "N", "N", "N", "N", "Al", "Al", "N", "N", "Al", "Al", "Al", "Al", "N", "N", "N", "N", "N", "N", "Al", "Al", "Al", "Al", "Al", "N", "Al", "N", "Al", "N", "Al", "N", "Al", "N", "Al", "N", "Al", "N", "Al", "N", "Al", "N", "Al", "N", "Al", "N", "Al", "N", "Al", "N", "Al", "N", "Al", "N", "Al", "N", "Al", "N", "Al", "N", "Al", "N", "Al", "N", "Al", "N", "Al", "N", "Al", "N", "Al", "N", "Al", "N", "Al", "N", "Al", "N", "Al", "N", "Al", "N", "Al", "N", "Al", "N", "Al", "N", "Al", "N", "Al", "N", "Al", "N", "Al", "N", "Al", "N", "Al", "N", "Al", "N", "Al", "N", "Al", "Al", "Al", "Al", "N", "N", "N", "N", "N", "N", "Al", "Al", "Al", "Al", "N", "N", "Al", "Al", "N", "N", "N", "N", "Al", "Al", "N", "N", "Al", "Al", "Al", "Al", "N", "N", "H", "H", "H", "H", "H", "H", "H", "H", "H", "H", "H", "H", "H", "H", "Nb", "Nb", "Nb", "Nb", "Nb", "Nb", "H", "H", "H", "H", "H", "H", "H", "H", "H", "H", "H", "Nb", "Nb", "Nb", "Nb", "Nb", "Nb", "H", "H", "H", "H", "H", "H", "H", "H", "H", "H", "H", "H", "Nb", "Nb", "Nb", "Nb", "Nb", "Nb", "H", "H", "H", "H", "H", "H", "H", "H", "H", "H", "H", "H", "Nb", "Nb", "Nb", "Nb", "Nb", "Nb"], "cartesian_positions_angstrom": [[1.548, 6.205, -15.364], [4.654, 6.204, -15.361], [4.656, 9.544, -15.341], [1.551, 9.542, -15.344], [3.104, 7.887, -15.283], [6.216, 7.887, -15.283], [6.21, 4.357, -15.003], [3.103, 4.357, -15.003], [6.212, 1.436, -14.961], [3.105, 1.436, -14.961], [1.555, 2.917, -14.924], [4.66, 2.918, -14.924], [6.206, 6.211, -14.179], [3.099, 6.211, -14.179], [6.208, 9.535, -14.156], [3.101, 9.535, -14.156], [0.0, 2.902, -13.564], [3.106, 2.902, -13.564], [6.19, 7.853, -13.385], [3.082, 7.853, -13.385], [4.656, 6.362, -13.082], [1.55, 6.362, -13.082], [4.659, 9.367, -13.062], [1.553, 9.367, -13.062], [3.089, 4.801, -12.935], [6.193, 4.801, -12.935], [1.556, 2.249, -12.907], [4.662, 2.249, -12.906], [6.203, 0.938, -12.777], [3.098, 0.938, -12.777], [0.004, 7.747, -11.945], [3.111, 7.747, -11.945], [3.104, 3.067, -11.278], [-0.002, 3.067, -11.278], [-0.002, 4.906, -11.173], [3.104, 4.906, -11.173], [-0.003, 9.982, -11.175], [3.103, 9.982, -11.175], [0.0, 8.102, -10.984], [3.106, 8.102, -10.984], [4.657, 2.489, -10.392], [1.551, 2.489, -10.392], [1.551, 5.566, -10.36], [4.657, 5.566, -10.36], [4.656, 0.606, -10.327], [1.55, 0.606, -10.327], [1.553, 7.446, -10.203], [4.659, 7.446, -10.202], [4.658, 3.076, -8.574], [1.552, 3.076, -8.574], [4.658, 4.958, -8.513], [1.552, 4.958, -8.513], [4.658, 9.962, -8.503], [1.552, 9.962, -8.503], [1.552, 8.059, -8.461], [4.658, 8.059, -8.461], [3.105, 5.566, -7.642], [-0.001, 5.566, -7.642], [-0.001, 0.603, -7.631], [3.104, 0.602, -7.631], [3.105, 2.498, -7.646], [6.211, 2.498, -7.646], [-0.0, 7.469, -7.579], [3.106, 7.469, -7.579], [3.106, 0.019, -5.82], [3.106, 8.065, -5.816], [3.106, 4.981, -5.822], [3.106, 3.085, -5.852], [6.212, 0.019, -5.821], [6.212, 8.065, -5.816], [6.212, 4.981, -5.822], [6.212, 3.085, -5.852], [1.553, 7.475, -4.931], [1.553, 5.576, -4.931], [1.553, 2.501, -4.931], [1.553, 0.602, -4.931], [4.659, 7.475, -4.931], [4.659, 5.576, -4.931], [4.659, 2.501, -4.931], [4.659, 0.602, -4.931], [4.659, 0.014, -3.138], [4.659, 8.062, -3.138], [4.659, 4.988, -3.138], [4.659, 3.089, -3.138], [1.553, 0.014, -3.138], [1.553, 8.062, -3.138], [1.553, 4.988, -3.138], [1.553, 3.089, -3.138], [3.106, 7.475, -2.242], [3.106, 5.576, -2.242], [3.106, 2.501, -2.242], [3.106, 0.602, -2.242], [6.212, 7.475, -2.242], [6.212, 5.576, -2.242], [6.212, 2.501, -2.242], [6.212, 0.602, -2.242], [6.212, 0.014, -0.448], [6.212, 8.062, -0.448], [6.212, 4.988, -0.448], [6.212, 3.089, -0.448], [3.106, 0.014, -0.448], [3.106, 8.062, -0.448], [3.106, 4.988, -0.448], [3.106, 3.089, -0.448], [4.659, 7.475, 0.448], [4.659, 5.576, 0.448], [4.659, 2.501, 0.448], [4.659, 0.602, 0.448], [1.553, 7.475, 0.448], [1.553, 5.576, 0.448], [1.553, 2.501, 0.448], [1.553, 0.602, 0.448], [1.553, 0.014, 2.242], [1.553, 8.062, 2.242], [1.553, 4.988, 2.242], [1.553, 3.089, 2.242], [4.659, 0.014, 2.242], [4.659, 8.062, 2.242], [4.659, 4.988, 2.242], [4.659, 3.089, 2.242], [6.212, 7.475, 3.138], [6.212, 5.576, 3.138], [6.212, 2.501, 3.138], [6.212, 0.602, 3.138], [3.106, 7.475, 3.138], [3.106, 5.576, 3.138], [3.106, 2.501, 3.138], [3.106, 0.602, 3.138], [3.106, 0.014, 4.931], [3.106, 8.062, 4.931], [3.106, 4.988, 4.931], [3.106, 3.089, 4.931], [6.212, 0.014, 4.931], [6.212, 8.062, 4.931], [6.212, 4.988, 4.931], [6.212, 3.089, 4.931], [1.553, 7.479, 5.82], [1.553, 5.579, 5.816], [1.553, 2.495, 5.823], [1.553, 0.6, 5.851], [4.659, 7.479, 5.82], [4.659, 5.579, 5.816], [4.659, 2.495, 5.823], [4.658, 0.6, 5.852], [1.554, 4.984, 7.579], [4.66, 4.984, 7.579], [4.66, 9.96, 7.645], [1.554, 9.96, 7.645], [4.66, 8.065, 7.63], [1.554, 8.065, 7.63], [4.66, 3.081, 7.644], [1.554, 3.081, 7.644], [3.107, 5.574, 8.461], [0.001, 5.574, 8.461], [3.107, 7.477, 8.5], [6.213, 7.477, 8.5], [3.107, 2.475, 8.517], [0.001, 2.475, 8.516], [0.001, 0.593, 8.572], [3.106, 0.593, 8.571], [3.108, 4.962, 10.202], [0.002, 4.961, 10.203], [3.108, 8.069, 10.322], [0.002, 8.069, 10.323], [0.002, 3.083, 10.365], [3.107, 3.083, 10.367], [3.107, 9.952, 10.387], [0.001, 9.952, 10.387], [1.555, 5.617, 10.986], [4.661, 5.617, 10.986], [4.66, 7.499, 11.168], [1.555, 7.499, 11.168], [1.554, 2.422, 11.179], [4.661, 2.422, 11.179], [4.659, 0.581, 11.274], [1.554, 0.581, 11.274], [1.557, 5.262, 11.947], [4.665, 5.262, 11.948], [4.651, 8.398, 12.769], [1.545, 8.398, 12.77], [0.002, 9.732, 12.88], [3.108, 9.723, 12.88], [4.658, 2.315, 12.935], [1.524, 2.315, 12.936], [3.098, 6.861, 13.042], [-0.009, 6.862, 13.051], [3.096, 3.861, 13.064], [-0.01, 3.845, 13.138], [4.666, 5.351, 13.375], [1.509, 5.349, 13.375], [4.657, 0.408, 13.56], [1.555, 0.409, 13.56], [4.645, 7.036, 14.142], [1.545, 7.035, 14.142], [4.606, 3.711, 14.199], [1.585, 3.71, 14.201], [-0.003, 0.437, 14.921], [3.103, 0.438, 14.926], [1.551, 8.881, 14.956], [4.653, 8.882, 14.956], [4.646, 1.872, 15.003], [1.546, 1.872, 15.005], [1.541, 5.388, 15.271], [4.649, 5.389, 15.27], [6.199, 7.052, 15.327], [3.093, 7.051, 15.334], [-0.013, 3.715, 15.354], [-0.004, 8.784, 16.164], [-0.012, 5.392, 16.362], [-0.012, 1.995, 16.205], [3.102, 8.783, 16.173], [3.095, 5.37, 16.347], [3.095, 2.034, 16.187], [-0.004, 0.402, 17.312], [-0.006, 7.141, 17.339], [-0.012, 3.658, 17.366], [3.102, 0.424, 17.299], [3.1, 7.133, 17.339], [3.093, 3.661, 17.336], [1.546, 8.733, 17.375], [1.546, 5.382, 17.52], [1.544, 2.09, 17.397], [4.657, 8.733, 17.375], [4.643, 5.382, 17.52], [4.646, 2.09, 17.398], [4.65, 7.067, 18.512], [4.64, 3.709, 18.531], [4.652, 0.459, 18.486], [1.548, 7.066, 18.513], [1.547, 3.709, 18.532], [1.551, 0.46, 18.485], [4.655, 8.742, 19.516], [4.651, 5.392, 19.636], [4.653, 2.078, 19.654], [1.552, 8.743, 19.516], [1.546, 5.392, 19.636], [1.548, 2.078, 19.654], [-0.007, 6.988, 19.682], [-0.011, 3.734, 19.714], [-0.005, 0.516, 19.674], [3.099, 6.989, 19.686], [3.095, 3.735, 19.722], [3.101, 0.517, 19.679], [3.098, 5.322, 20.833], [3.1, 2.164, 20.858], [3.102, 8.727, 20.677], [-0.008, 5.32, 20.831], [-0.006, 2.165, 20.857], [-0.004, 8.727, 20.667]]}, "structure_relaxed_in_r2scan": {"lattice_angstrom": [[6.212, 0.0, 0.0], [0.0, 9.947, 0.0], [-1.553, 0.854, 37.124]], "species": ["H", "H", "H", "H", "H", "H", "H", "H", "H", "H", "H", "H", "Nb", "Nb", "Nb", "Nb", "Nb", "Nb", "H", "H", "H", "H", "H", "H", "H", "H", "H", "H", "H", "H", "H", "H", "N", "N", "Al", "Al", "Al", "Al", "N", "N", "Al", "Al", "N", "N", "N", "N", "Al", "Al", "N", "N", "Al", "Al", "Al", "Al", "N", "N", "N", "N", "N", "N", "Al", "Al", "Al", "Al", "Al", "N", "Al", "N", "Al", "N", "Al", "N", "Al", "N", "Al", "N", "Al", "N", "Al", "N", "Al", "N", "Al", "N", "Al", "N", "Al", "N", "Al", "N", "Al", "N", "Al", "N", "Al", "N", "Al", "N", "Al", "N", "Al", "N", "Al", "N", "Al", "N", "Al", "N", "Al", "N", "Al", "N", "Al", "N", "Al", "N", "Al", "N", "Al", "N", "Al", "N", "Al", "N", "Al", "N", "Al", "N", "Al", "N", "Al", "N", "Al", "N", "Al", "N", "Al", "N", "Al", "N", "Al", "N", "Al", "N", "Al", "Al", "Al", "Al", "N", "N", "N", "N", "N", "N", "Al", "Al", "Al", "Al", "N", "N", "Al", "Al", "N", "N", "N", "N", "Al", "Al", "N", "N", "Al", "Al", "Al", "Al", "N", "N", "H", "H", "H", "H", "H", "H", "H", "H", "H", "H", "H", "H", "H", "H", "Nb", "Nb", "Nb", "Nb", "Nb", "Nb", "H", "H", "H", "H", "H", "H", "H", "H", "H", "H", "H", "Nb", "Nb", "Nb", "Nb", "Nb", "Nb", "H", "H", "H", "H", "H", "H", "H", "H", "H", "H", "H", "H", "Nb", "Nb", "Nb", "Nb", "Nb", "Nb", "H", "H", "H", "H", "H", "H", "H", "H", "H", "H", "H", "H", "Nb", "Nb", "Nb", "Nb", "Nb", "Nb"], "cartesian_positions_angstrom": [[1.553, 6.474, -15.337], [4.659, 6.47, -15.337], [4.659, 9.747, -15.302], [1.553, 9.746, -15.303], [3.106, 8.101, -15.284], [6.212, 8.101, -15.284], [6.213, 4.615, -15.04], [3.106, 4.615, -15.04], [6.213, 1.56, -15.038], [3.106, 1.56, -15.038], [1.553, 3.122, -15.061], [4.659, 3.122, -15.057], [6.212, 6.436, -14.189], [3.107, 6.436, -14.189], [6.212, 9.758, -14.118], [3.107, 9.758, -14.118], [0.002, 3.066, -13.783], [3.105, 3.066, -13.783], [6.216, 8.073, -13.323], [3.103, 8.073, -13.323], [4.659, 6.539, -13.084], [1.553, 6.542, -13.086], [4.659, 9.624, -12.962], [1.553, 9.623, -12.964], [3.108, 5.002, -12.916], [6.212, 5.002, -12.916], [1.553, 2.878, -12.908], [4.659, 2.884, -12.908], [6.211, 1.191, -12.851], [3.106, 1.191, -12.851], [0.0, 7.721, -11.902], [3.106, 7.721, -11.902], [3.105, 3.115, -11.259], [-0.0, 3.115, -11.258], [-0.0, 4.936, -11.157], [3.106, 4.936, -11.157], [-0.0, 9.969, -11.273], [3.106, 9.969, -11.273], [0.0, 8.093, -10.948], [3.106, 8.093, -10.948], [4.659, 2.498, -10.421], [1.553, 2.498, -10.421], [1.553, 5.582, -10.33], [4.659, 5.582, -10.33], [4.658, 0.614, -10.359], [1.552, 0.614, -10.359], [1.553, 7.457, -10.182], [4.659, 7.457, -10.182], [4.659, 3.079, -8.568], [1.553, 3.079, -8.568], [4.659, 4.96, -8.519], [1.553, 4.961, -8.519], [4.659, 9.983, -8.545], [1.553, 9.983, -8.545], [1.553, 8.077, -8.439], [4.659, 8.077, -8.439], [3.106, 5.573, -7.63], [-0.0, 5.573, -7.631], [-0.0, 0.608, -7.637], [3.106, 0.608, -7.637], [3.106, 2.5, -7.657], [6.212, 2.499, -7.657], [-0.0, 7.482, -7.578], [3.106, 7.482, -7.577], [3.106, 0.024, -5.838], [3.106, 8.07, -5.803], [3.106, 4.981, -5.83], [3.106, 3.086, -5.845], [6.212, 0.024, -5.838], [6.212, 8.07, -5.803], [6.212, 4.981, -5.83], [6.212, 3.086, -5.845], [1.553, 7.475, -4.931], [1.553, 5.576, -4.931], [1.553, 2.501, -4.931], [1.553, 0.602, -4.931], [4.659, 7.475, -4.931], [4.659, 5.576, -4.931], [4.659, 2.501, -4.931], [4.659, 0.602, -4.931], [4.659, 0.014, -3.138], [4.659, 8.062, -3.138], [4.659, 4.988, -3.138], [4.659, 3.089, -3.138], [1.553, 0.014, -3.138], [1.553, 8.062, -3.138], [1.553, 4.988, -3.138], [1.553, 3.089, -3.138], [3.106, 7.475, -2.242], [3.106, 5.576, -2.242], [3.106, 2.501, -2.242], [3.106, 0.602, -2.242], [6.212, 7.475, -2.242], [6.212, 5.576, -2.242], [6.212, 2.501, -2.242], [6.212, 0.602, -2.242], [6.212, 0.014, -0.448], [6.212, 8.062, -0.448], [6.212, 4.988, -0.448], [6.212, 3.089, -0.448], [3.106, 0.014, -0.448], [3.106, 8.062, -0.448], [3.106, 4.988, -0.448], [3.106, 3.089, -0.448], [4.659, 7.475, 0.448], [4.659, 5.576, 0.448], [4.659, 2.501, 0.448], [4.659, 0.602, 0.448], [1.553, 7.475, 0.448], [1.553, 5.576, 0.448], [1.553, 2.501, 0.448], [1.553, 0.602, 0.448], [1.553, 0.014, 2.242], [1.553, 8.062, 2.242], [1.553, 4.988, 2.242], [1.553, 3.089, 2.242], [4.659, 0.014, 2.242], [4.659, 8.062, 2.242], [4.659, 4.988, 2.242], [4.659, 3.089, 2.242], [6.212, 7.475, 3.138], [6.212, 5.576, 3.138], [6.212, 2.501, 3.138], [6.212, 0.602, 3.138], [3.106, 7.475, 3.138], [3.106, 5.576, 3.138], [3.106, 2.501, 3.138], [3.106, 0.602, 3.138], [3.106, 0.014, 4.931], [3.106, 8.062, 4.931], [3.106, 4.988, 4.931], [3.106, 3.089, 4.931], [6.212, 0.014, 4.931], [6.212, 8.062, 4.931], [6.212, 4.988, 4.931], [6.212, 3.089, 4.931], [1.553, 7.484, 5.837], [1.553, 5.583, 5.803], [1.553, 2.494, 5.83], [1.553, 0.6, 5.844], [4.659, 7.484, 5.837], [4.659, 5.583, 5.803], [4.659, 2.494, 5.83], [4.659, 0.6, 5.844], [1.553, 4.995, 7.578], [4.658, 4.995, 7.577], [4.659, 9.959, 7.656], [1.553, 9.959, 7.656], [4.659, 8.067, 7.636], [1.553, 8.068, 7.636], [4.659, 3.086, 7.631], [1.553, 3.086, 7.631], [3.106, 5.59, 8.44], [-0.0, 5.591, 8.439], [3.106, 7.497, 8.545], [6.212, 7.497, 8.545], [3.106, 2.474, 8.518], [-0.0, 2.473, 8.517], [-0.0, 0.592, 8.566], [3.106, 0.592, 8.567], [3.106, 4.97, 10.183], [-0.0, 4.97, 10.182], [3.106, 8.073, 10.356], [-0.0, 8.074, 10.355], [-0.0, 3.096, 10.33], [3.106, 3.096, 10.331], [3.106, 9.957, 10.419], [0.0, 9.957, 10.419], [1.552, 5.602, 10.948], [4.659, 5.602, 10.948], [4.659, 7.483, 11.276], [1.552, 7.483, 11.276], [1.552, 2.447, 11.15], [4.659, 2.447, 11.15], [4.659, 0.631, 11.256], [1.553, 0.631, 11.256], [1.548, 5.245, 11.907], [4.664, 5.246, 11.907], [4.66, 8.682, 12.843], [1.551, 8.683, 12.844], [0.0, 10.342, 12.898], [3.106, 10.297, 12.904], [4.652, 2.56, 12.905], [1.557, 2.56, 12.906], [3.105, 7.169, 12.953], [-0.001, 7.167, 12.951], [3.104, 4.113, 13.11], [-0.002, 4.092, 13.142], [4.667, 5.625, 13.322], [1.541, 5.625, 13.322], [4.657, 0.603, 13.761], [1.556, 0.603, 13.761], [4.661, 7.306, 14.106], [1.55, 7.306, 14.106], [4.623, 3.995, 14.213], [1.585, 3.995, 14.213], [0.0, 0.678, 15.037], [3.106, 0.686, 15.044], [1.56, 9.053, 15.022], [4.653, 9.054, 15.022], [4.662, 2.162, 15.021], [1.552, 2.162, 15.021], [1.56, 5.646, 15.269], [4.652, 5.647, 15.269], [6.212, 7.287, 15.286], [3.106, 7.284, 15.29], [-0.001, 4.0, 15.331], [0.001, 9.017, 16.194], [0.0, 5.64, 16.376], [0.001, 2.288, 16.211], [3.107, 9.016, 16.208], [3.106, 5.621, 16.361], [3.107, 2.32, 16.182], [0.001, 0.669, 17.32], [0.0, 7.378, 17.362], [0.001, 3.933, 17.418], [3.107, 0.691, 17.311], [3.106, 7.368, 17.359], [3.106, 3.932, 17.374], [1.552, 8.974, 17.39], [1.559, 5.614, 17.527], [1.56, 2.367, 17.413], [4.662, 8.974, 17.39], [4.654, 5.614, 17.527], [4.653, 2.367, 17.413], [4.658, 7.301, 18.541], [4.657, 3.976, 18.608], [4.659, 0.701, 18.51], [1.555, 7.301, 18.541], [1.556, 3.976, 18.608], [1.555, 0.701, 18.51], [4.658, 8.987, 19.564], [4.658, 5.654, 19.712], [4.658, 2.314, 19.699], [1.554, 8.987, 19.564], [1.555, 5.654, 19.712], [1.556, 2.314, 19.699], [0.001, 7.246, 19.719], [0.001, 3.994, 19.799], [0.001, 0.735, 19.709], [3.106, 7.245, 19.722], [3.107, 3.994, 19.8], [3.107, 0.736, 19.713], [3.107, 5.609, 20.91], [3.107, 2.375, 20.907], [3.106, 8.963, 20.731], [0.001, 5.612, 20.911], [0.001, 2.37, 20.904], [0.0, 8.964, 20.727]]}}, {"contact_face": "(311)", "contact_strains_percent": [-3.4, -6.7], "area_angstrom2": 61.8, "formula": "H74Al72N72Nb36", "electron_barrier_eV": 2.24, "hole_barrier_eV": 3.37, "interface_energy_J_per_m2": 2.43, "rough_electron_barriers_at_the_semiconductors_upper_and_lower_faces_from_the_field_in_its_middle_eV": [2.15, 2.34], "k_mesh": [4, 4, 1], "largest_force_eV_per_angstrom": 0.1, "relaxation_settled": true, "thickest_mixed_layer_angstrom": 0.0, "contact_atoms": 110, "contact_atoms_over_3.6_angstrom_from_the_semiconductors": 72, "structure_from_the_learned_potential": {"lattice_angstrom": [[6.212, 0.0, 0.0], [0.0, 9.947, 0.0], [0.004, -0.948, 38.094]], "species": ["Nb", "Nb", "Nb", "Nb", "H", "H", "H", "H", "H", "H", "H", "H", "Nb", "Nb", "Nb", "Nb", "H", "H", "H", "H", "H", "H", "H", "H", "Nb", "Nb", "Nb", "Nb", "H", "H", "H", "H", "H", "N", "N", "Al", "Al", "Al", "Al", "N", "N", "N", "N", "N", "Al", "Al", "Al", "N", "Al", "N", "N", "Al", "Al", "N", "Al", "Al", "N", "N", "N", "N", "N", "Al", "Al", "Al", "Al", "Al", "N", "Al", "N", "Al", "N", "Al", "N", "Al", "N", "Al", "N", "Al", "N", "Al", "N", "Al", "N", "Al", "N", "Al", "N", "Al", "N", "Al", "N", "Al", "N", "Al", "N", "Al", "N", "Al", "N", "Al", "N", "Al", "N", "Al", "N", "Al", "N", "Al", "N", "Al", "N", "Al", "N", "Al", "N", "Al", "N", "Al", "N", "Al", "N", "Al", "N", "Al", "N", "Al", "N", "Al", "N", "Al", "N", "Al", "N", "Al", "N", "Al", "N", "Al", "N", "Al", "N", "Al", "N", "Al", "N", "Al", "Al", "Al", "Al", "N", "N", "N", "N", "Al", "Al", "N", "N", "Al", "Al", "N", "N", "Al", "Al", "N", "N", "N", "Al", "Al", "N", "Al", "Al", "N", "N", "Al", "Al", "N", "N", "H", "H", "H", "H", "H", "Nb", "Nb", "Nb", "Nb", "H", "H", "H", "H", "H", "H", "H", "H", "Nb", "Nb", "Nb", "Nb", "H", "H", "H", "H", "H", "H", "H", "H", "Nb", "Nb", "Nb", "Nb", "H", "H", "H", "H", "H", "H", "H", "H", "Nb", "Nb", "Nb", "Nb", "H", "H", "H", "H", "H", "H", "H", "H", "Nb", "Nb", "Nb", "Nb", "H", "H", "H", "H", "H", "H", "H", "H", "Nb", "Nb", "Nb", "Nb", "H", "H", "H", "H", "H", "H", "H", "H"], "cartesian_positions_angstrom": [[1.544, 2.562, -16.09], [4.65, 2.563, -16.066], [3.095, 7.52, -16.087], [6.198, 7.52, -16.086], [4.653, 0.647, -15.713], [1.548, 0.65, -15.709], [3.094, 5.631, -15.643], [6.182, 5.631, -15.643], [3.09, 2.044, -15.066], [6.211, 2.045, -15.065], [1.541, 7.151, -14.948], [4.646, 7.126, -14.945], [3.106, 0.175, -14.564], [6.199, 0.175, -14.564], [1.529, 5.274, -14.476], [4.635, 5.243, -14.444], [1.543, 3.342, -14.297], [4.652, 3.329, -14.257], [3.1, 8.221, -14.234], [6.193, 8.221, -14.233], [4.653, 9.699, -13.499], [1.548, 9.77, -13.445], [3.061, 4.726, -13.314], [6.208, 4.726, -13.308], [3.09, 2.784, -13.216], [0.003, 2.783, -13.213], [1.542, 7.866, -13.12], [4.648, 7.831, -13.118], [3.219, 0.88, -12.74], [6.078, 0.878, -12.741], [1.516, 6.004, -12.72], [4.614, 5.966, -12.688], [1.549, 2.069, -12.522], [6.206, 8.068, -11.341], [3.105, 8.068, -11.341], [6.204, 9.964, -11.202], [3.106, 9.964, -11.202], [3.12, 4.984, -11.158], [6.207, 4.983, -11.157], [3.128, 3.149, -11.107], [6.185, 3.148, -11.106], [1.549, 0.593, -10.35], [4.654, 0.593, -10.336], [1.556, 5.587, -10.316], [1.551, 2.505, -10.318], [1.552, 7.462, -10.322], [4.658, 7.468, -10.314], [4.663, 5.596, -10.296], [4.656, 2.505, -10.274], [1.552, 8.061, -8.568], [4.658, 8.062, -8.56], [1.551, 9.961, -8.511], [4.657, 9.958, -8.502], [1.552, 3.069, -8.517], [1.554, 4.96, -8.486], [4.66, 4.964, -8.476], [4.657, 3.072, -8.495], [-0.001, 0.591, -7.634], [3.103, 0.591, -7.634], [0.002, 5.576, -7.628], [3.104, 5.576, -7.628], [0.001, 7.47, -7.624], [3.104, 7.47, -7.624], [0.003, 2.489, -7.605], [3.101, 2.489, -7.604], [3.105, 0.012, -5.815], [3.105, 8.061, -5.85], [3.106, 4.985, -5.81], [3.104, 3.088, -5.834], [6.212, 0.012, -5.815], [6.212, 8.061, -5.85], [6.213, 4.985, -5.81], [6.213, 3.088, -5.834], [1.553, 7.475, -4.931], [1.553, 5.576, -4.931], [1.553, 2.501, -4.931], [1.553, 0.602, -4.931], [4.659, 7.475, -4.931], [4.659, 5.576, -4.931], [4.659, 2.501, -4.931], [4.659, 0.602, -4.931], [4.659, 0.014, -3.138], [4.659, 8.062, -3.138], [4.659, 4.988, -3.138], [4.659, 3.089, -3.138], [1.553, 0.014, -3.138], [1.553, 8.062, -3.138], [1.553, 4.988, -3.138], [1.553, 3.089, -3.138], [3.106, 7.475, -2.242], [3.106, 5.576, -2.242], [3.106, 2.501, -2.242], [3.106, 0.602, -2.242], [6.212, 7.475, -2.242], [6.212, 5.576, -2.242], [6.212, 2.501, -2.242], [6.212, 0.602, -2.242], [6.212, 0.014, -0.448], [6.212, 8.062, -0.448], [6.212, 4.988, -0.448], [6.212, 3.089, -0.448], [3.106, 0.014, -0.448], [3.106, 8.062, -0.448], [3.106, 4.988, -0.448], [3.106, 3.089, -0.448], [4.659, 7.475, 0.448], [4.659, 5.576, 0.448], [4.659, 2.501, 0.448], [4.659, 0.602, 0.448], [1.553, 7.475, 0.448], [1.553, 5.576, 0.448], [1.553, 2.501, 0.448], [1.553, 0.602, 0.448], [1.553, 0.014, 2.242], [1.553, 8.062, 2.242], [1.553, 4.988, 2.242], [1.553, 3.089, 2.242], [4.659, 0.014, 2.242], [4.659, 8.062, 2.242], [4.659, 4.988, 2.242], [4.659, 3.089, 2.242], [6.212, 7.475, 3.138], [6.212, 5.576, 3.138], [6.212, 2.501, 3.138], [6.212, 0.602, 3.138], [3.106, 7.475, 3.138], [3.106, 5.576, 3.138], [3.106, 2.501, 3.138], [3.106, 0.602, 3.138], [3.106, 0.014, 4.931], [3.106, 8.062, 4.931], [3.106, 4.988, 4.931], [3.106, 3.089, 4.931], [6.212, 0.014, 4.931], [6.212, 8.062, 4.931], [6.212, 4.988, 4.931], [6.212, 3.089, 4.931], [1.554, 7.473, 5.807], [1.553, 5.576, 5.834], [1.554, 2.499, 5.815], [1.553, 0.601, 5.852], [4.659, 7.473, 5.807], [4.658, 5.576, 5.834], [4.658, 2.499, 5.815], [4.658, 0.601, 5.852], [1.555, 4.979, 7.604], [4.658, 4.979, 7.604], [1.555, 9.959, 7.629], [4.66, 9.959, 7.629], [1.556, 8.064, 7.624], [4.66, 8.064, 7.624], [1.554, 3.08, 7.633], [4.658, 3.08, 7.633], [0.002, 7.459, 8.468], [3.108, 7.459, 8.472], [0.001, 5.567, 8.503], [3.106, 5.567, 8.514], [6.212, 2.49, 8.504], [3.106, 2.494, 8.51], [0.001, 0.593, 8.57], [3.107, 0.595, 8.574], [0.003, 4.957, 10.277], [3.109, 4.971, 10.297], [0.003, 8.082, 10.298], [3.109, 8.08, 10.309], [6.209, 3.072, 10.326], [0.004, 9.957, 10.341], [3.11, 9.958, 10.343], [3.103, 3.082, 10.338], [4.664, 7.408, 11.065], [1.553, 7.411, 11.065], [4.681, 5.55, 11.126], [1.536, 5.552, 11.128], [4.656, 2.515, 11.224], [1.547, 2.514, 11.224], [1.557, 0.622, 11.348], [4.664, 0.623, 11.348], [3.115, 6.43, 12.624], [0.03, 2.555, 12.704], [3.135, 2.532, 12.73], [4.811, 7.572, 12.804], [1.402, 7.571, 12.804], [0.01, 0.702, 13.142], [3.116, 0.674, 13.143], [1.565, 5.715, 13.294], [4.663, 5.716, 13.296], [1.586, 3.78, 13.459], [4.661, 3.779, 13.458], [3.11, 8.707, 13.474], [0.004, 8.766, 13.515], [4.672, 0.329, 14.278], [1.557, 0.329, 14.278], [0.007, 5.193, 14.345], [3.117, 5.191, 14.384], [0.016, 3.294, 14.54], [3.122, 3.272, 14.567], [1.552, 8.383, 14.618], [4.667, 8.384, 14.619], [0.008, 1.406, 14.994], [3.113, 1.39, 14.995], [1.563, 6.505, 15.126], [4.654, 6.506, 15.128], [1.559, 2.916, 15.728], [4.68, 2.915, 15.728], [3.106, 7.903, 15.767], [6.213, 7.905, 15.77], [4.665, 1.031, 16.144], [1.557, 1.032, 16.145], [0.001, 5.995, 16.141], [3.107, 5.997, 16.164], [3.108, 4.079, 16.448], [0.002, 4.078, 16.438], [4.657, 9.073, 16.492], [1.555, 9.073, 16.491], [0.005, 0.592, 17.266], [3.11, 0.592, 17.266], [1.549, 5.538, 17.237], [4.665, 5.538, 17.238], [-0.001, 8.64, 17.604], [3.104, 8.643, 17.606], [1.552, 3.648, 17.579], [4.66, 3.649, 17.578], [4.66, 1.758, 17.984], [1.554, 1.758, 17.985], [-0.004, 6.742, 17.959], [3.102, 6.746, 17.974], [1.551, 8.192, 18.72], [4.658, 8.191, 18.72], [3.105, 3.233, 18.729], [-0.0, 3.232, 18.729], [1.546, 6.283, 19.066], [4.655, 6.284, 19.067], [3.107, 1.329, 19.094], [-0.002, 1.328, 19.095], [-0.003, 9.368, 19.441], [3.105, 9.368, 19.441], [1.547, 4.379, 19.436], [4.653, 4.379, 19.437], [3.1, 5.848, 20.173], [-0.005, 5.846, 20.174], [4.658, 0.873, 20.207], [1.553, 0.87, 20.192], [3.1, 3.96, 20.585], [-0.008, 3.96, 20.586], [4.656, 8.922, 20.555], [1.55, 8.92, 20.552], [1.546, 7.022, 20.896], [4.651, 7.021, 20.896], [3.107, 2.07, 20.932], [-0.01, 2.069, 20.932], [4.65, 3.523, 21.729], [1.545, 3.524, 21.718], [0.0, 8.474, 21.657], [3.101, 8.474, 21.656]]}, "structure_relaxed_in_r2scan": {"lattice_angstrom": [[6.212, 0.0, 0.0], [0.0, 9.947, 0.0], [0.013, -0.816, 37.777]], "species": ["Nb", "Nb", "Nb", "Nb", "H", "H", "H", "H", "H", "H", "H", "H", "Nb", "Nb", "Nb", "Nb", "H", "H", "H", "H", "H", "H", "H", "H", "Nb", "Nb", "Nb", "Nb", "H", "H", "H", "H", "H", "N", "N", "Al", "Al", "Al", "Al", "N", "N", "N", "N", "N", "Al", "Al", "Al", "N", "Al", "N", "N", "Al", "Al", "N", "Al", "Al", "N", "N", "N", "N", "N", "Al", "Al", "Al", "Al", "Al", "N", "Al", "N", "Al", "N", "Al", "N", "Al", "N", "Al", "N", "Al", "N", "Al", "N", "Al", "N", "Al", "N", "Al", "N", "Al", "N", "Al", "N", "Al", "N", "Al", "N", "Al", "N", "Al", "N", "Al", "N", "Al", "N", "Al", "N", "Al", "N", "Al", "N", "Al", "N", "Al", "N", "Al", "N", "Al", "N", "Al", "N", "Al", "N", "Al", "N", "Al", "N", "Al", "N", "Al", "N", "Al", "N", "Al", "N", "Al", "N", "Al", "N", "Al", "N", "Al", "N", "Al", "N", "Al", "N", "Al", "Al", "Al", "Al", "N", "N", "N", "N", "Al", "Al", "N", "N", "Al", "Al", "N", "N", "Al", "Al", "N", "N", "N", "Al", "Al", "N", "Al", "Al", "N", "N", "Al", "Al", "N", "N", "H", "H", "H", "H", "H", "Nb", "Nb", "Nb", "Nb", "H", "H", "H", "H", "H", "H", "H", "H", "Nb", "Nb", "Nb", "Nb", "H", "H", "H", "H", "H", "H", "H", "H", "Nb", "Nb", "Nb", "Nb", "H", "H", "H", "H", "H", "H", "H", "H", "Nb", "Nb", "Nb", "Nb", "H", "H", "H", "H", "H", "H", "H", "H", "Nb", "Nb", "Nb", "Nb", "H", "H", "H", "H", "H", "H", "H", "H", "Nb", "Nb", "Nb", "Nb", "H", "H", "H", "H", "H", "H", "H", "H"], "cartesian_positions_angstrom": [[1.545, 2.563, -16.001], [4.649, 2.564, -15.986], [3.088, 7.543, -15.982], [6.206, 7.54, -15.982], [4.652, 0.668, -15.577], [1.546, 0.677, -15.566], [3.1, 5.653, -15.505], [6.186, 5.652, -15.502], [3.099, 2.11, -14.928], [6.202, 2.111, -14.928], [1.541, 7.166, -14.833], [4.647, 7.143, -14.847], [3.105, 0.248, -14.468], [6.2, 0.248, -14.469], [1.537, 5.276, -14.406], [4.642, 5.274, -14.358], [1.545, 3.411, -14.251], [4.652, 3.392, -14.173], [3.106, 8.316, -14.18], [6.194, 8.317, -14.182], [4.653, 9.816, -13.29], [1.548, 9.942, -13.19], [3.061, 4.879, -13.106], [6.222, 4.882, -13.102], [3.086, 2.961, -13.167], [0.008, 2.964, -13.166], [1.543, 8.037, -13.09], [4.652, 7.956, -13.085], [3.355, 1.13, -12.717], [5.954, 1.132, -12.718], [1.538, 6.213, -12.727], [4.634, 6.128, -12.651], [1.547, 2.145, -12.52], [6.208, 8.072, -11.281], [3.103, 8.073, -11.28], [6.208, 9.976, -11.312], [3.103, 9.976, -11.312], [3.121, 4.998, -11.143], [6.202, 4.998, -11.14], [3.124, 3.172, -11.023], [6.189, 3.173, -11.022], [1.55, 0.603, -10.374], [4.656, 0.593, -10.363], [1.555, 5.602, -10.299], [1.551, 2.503, -10.319], [1.551, 7.476, -10.326], [4.656, 7.486, -10.316], [4.66, 5.614, -10.274], [4.656, 2.492, -10.28], [1.552, 8.069, -8.544], [4.658, 8.07, -8.534], [1.552, 9.969, -8.561], [4.658, 9.966, -8.553], [1.552, 3.074, -8.488], [1.553, 4.964, -8.504], [4.659, 4.965, -8.493], [4.658, 3.074, -8.468], [0.0, 0.592, -7.64], [3.103, 0.592, -7.64], [0.003, 5.578, -7.618], [3.103, 5.578, -7.618], [0.0, 7.478, -7.633], [3.104, 7.478, -7.633], [0.003, 2.492, -7.61], [3.101, 2.492, -7.61], [3.105, 0.014, -5.84], [3.105, 8.062, -5.834], [3.105, 4.985, -5.827], [3.105, 3.088, -5.816], [6.212, 0.014, -5.84], [6.212, 8.062, -5.834], [6.213, 4.985, -5.827], [6.213, 3.088, -5.816], [1.553, 7.475, -4.931], [1.553, 5.576, -4.931], [1.553, 2.501, -4.931], [1.553, 0.602, -4.931], [4.659, 7.475, -4.931], [4.659, 5.576, -4.931], [4.659, 2.501, -4.931], [4.659, 0.602, -4.931], [4.659, 0.014, -3.138], [4.659, 8.062, -3.138], [4.659, 4.988, -3.138], [4.659, 3.089, -3.138], [1.553, 0.014, -3.138], [1.553, 8.062, -3.138], [1.553, 4.988, -3.138], [1.553, 3.089, -3.138], [3.106, 7.475, -2.242], [3.106, 5.576, -2.242], [3.106, 2.501, -2.242], [3.106, 0.602, -2.242], [6.212, 7.475, -2.242], [6.212, 5.576, -2.242], [6.212, 2.501, -2.242], [6.212, 0.602, -2.242], [6.212, 0.014, -0.448], [6.212, 8.062, -0.448], [6.212, 4.988, -0.448], [6.212, 3.089, -0.448], [3.106, 0.014, -0.448], [3.106, 8.062, -0.448], [3.106, 4.988, -0.448], [3.106, 3.089, -0.448], [4.659, 7.475, 0.448], [4.659, 5.576, 0.448], [4.659, 2.501, 0.448], [4.659, 0.602, 0.448], [1.553, 7.475, 0.448], [1.553, 5.576, 0.448], [1.553, 2.501, 0.448], [1.553, 0.602, 0.448], [1.553, 0.014, 2.242], [1.553, 8.062, 2.242], [1.553, 4.988, 2.242], [1.553, 3.089, 2.242], [4.659, 0.014, 2.242], [4.659, 8.062, 2.242], [4.659, 4.988, 2.242], [4.659, 3.089, 2.242], [6.212, 7.475, 3.138], [6.212, 5.576, 3.138], [6.212, 2.501, 3.138], [6.212, 0.602, 3.138], [3.106, 7.475, 3.138], [3.106, 5.576, 3.138], [3.106, 2.501, 3.138], [3.106, 0.602, 3.138], [3.106, 0.014, 4.931], [3.106, 8.062, 4.931], [3.106, 4.988, 4.931], [3.106, 3.089, 4.931], [6.212, 0.014, 4.931], [6.212, 8.062, 4.931], [6.212, 4.988, 4.931], [6.212, 3.089, 4.931], [1.554, 7.475, 5.834], [1.554, 5.576, 5.817], [1.553, 2.499, 5.837], [1.553, 0.599, 5.844], [4.658, 7.475, 5.833], [4.658, 5.576, 5.818], [4.658, 2.499, 5.837], [4.659, 0.599, 5.844], [1.554, 4.986, 7.609], [4.658, 4.986, 7.61], [1.553, 9.966, 7.65], [4.659, 9.966, 7.649], [1.555, 8.07, 7.633], [4.658, 8.07, 7.633], [1.554, 3.081, 7.634], [4.657, 3.081, 7.635], [0.0, 7.468, 8.52], [3.106, 7.468, 8.524], [0.0, 5.576, 8.474], [3.106, 5.576, 8.482], [6.212, 2.501, 8.541], [3.106, 2.503, 8.548], [0.0, 0.603, 8.565], [3.106, 0.603, 8.569], [0.001, 4.962, 10.275], [3.106, 4.971, 10.285], [0.0, 8.099, 10.328], [3.107, 8.096, 10.345], [6.212, 3.081, 10.335], [0.0, 9.98, 10.37], [3.107, 9.982, 10.372], [3.105, 3.088, 10.348], [4.663, 7.418, 11.146], [1.55, 7.419, 11.145], [4.672, 5.574, 11.04], [1.541, 5.575, 11.041], [4.661, 2.541, 11.296], [1.55, 2.536, 11.296], [1.553, 0.642, 11.334], [4.661, 0.646, 11.336], [3.108, 6.463, 12.628], [0.011, 2.406, 12.63], [3.103, 2.354, 12.675], [4.984, 7.429, 12.846], [1.229, 7.432, 12.845], [0.001, 0.618, 13.198], [3.109, 0.559, 13.198], [1.557, 5.566, 13.234], [4.66, 5.561, 13.231], [1.576, 3.659, 13.156], [4.643, 3.653, 13.145], [3.107, 8.611, 13.441], [0.001, 8.717, 13.527], [4.666, 0.234, 14.286], [1.55, 0.233, 14.285], [0.002, 5.142, 14.238], [3.108, 5.121, 14.304], [0.003, 3.256, 14.418], [3.109, 3.25, 14.459], [1.552, 8.329, 14.671], [4.663, 8.331, 14.673], [0.003, 1.408, 14.968], [3.109, 1.389, 14.95], [1.554, 6.43, 14.995], [4.662, 6.43, 14.993], [1.548, 2.9, 15.582], [4.67, 2.902, 15.579], [3.108, 7.853, 15.719], [6.213, 7.866, 15.728], [4.656, 1.028, 16.105], [1.562, 1.024, 16.105], [0.004, 5.973, 16.072], [3.107, 5.967, 16.078], [3.108, 4.059, 16.319], [0.003, 4.063, 16.305], [4.654, 9.09, 16.456], [1.564, 9.086, 16.457], [0.004, 0.586, 17.191], [3.109, 0.585, 17.198], [1.553, 5.535, 17.122], [4.664, 5.537, 17.123], [0.001, 8.662, 17.529], [3.11, 8.66, 17.538], [1.551, 3.662, 17.48], [4.666, 3.663, 17.476], [4.663, 1.808, 17.908], [1.556, 1.806, 17.907], [0.002, 6.779, 17.84], [3.108, 6.779, 17.844], [1.553, 8.218, 18.588], [4.664, 8.219, 18.594], [3.108, 3.28, 18.596], [0.003, 3.28, 18.602], [1.554, 6.334, 18.904], [4.661, 6.336, 18.907], [3.11, 1.391, 18.987], [0.003, 1.389, 18.987], [0.0, 9.453, 19.316], [3.113, 9.454, 19.319], [1.555, 4.446, 19.305], [4.661, 4.446, 19.301], [3.107, 5.925, 19.998], [0.002, 5.925, 19.998], [4.662, 0.938, 20.041], [1.557, 0.934, 20.03], [3.112, 4.068, 20.419], [-0.003, 4.067, 20.421], [4.663, 9.009, 20.383], [1.556, 9.007, 20.37], [1.554, 7.133, 20.7], [4.66, 7.134, 20.709], [3.114, 2.197, 20.752], [-0.0, 2.197, 20.752], [4.66, 3.647, 21.55], [1.554, 3.646, 21.535], [0.013, 8.607, 21.484], [3.101, 8.609, 21.484]]}}], "notes_on_the_results": {"notes": ["the search could add or remove atoms at the chemical potentials given, as if from a reservoir, and the interface energy includes what that gained; had the two crystals been their only source, with pure elements left over, the same cells would give 2.56 J/m², or less if those elements reacted in turn"]}, "run_times": ["structure search with the learned potential PET-MAD, 2 runs (249 to 254 atoms): 1,170 to 1,357 s each on 16 vCPUs (AMD EPYC).", "r²SCAN relaxation in our DFT code, 2 runs (249 to 254 atoms): 393 to 453 s each on 16 vCPUs (AMD EPYC).", "r²SCAN single point in our DFT code (249 atoms): 882 s on 16 vCPUs (Intel Xeon).", "r²SCAN single point in our DFT code (254 atoms): 176 s on 16 vCPUs (AMD EPYC)."]}